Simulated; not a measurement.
{"formula": "Sr2AgZn3Sn4", "space_group": "P-4m2", "property": "relaxed structure and formation energy", "method": {"name": "r²SCAN", "program": "dft", "known_error": "On alloys and other crystals with few anions or none in our tests, it missed measured formation enthalpies by 0.05 eV per atom and volumes by 1.5% on average. Its competing phases and elements may have used one too. Put on one zero, their energies agreed within 0.13 meV per atom in nine of ten, but about one magnetic run in fifty ended in another state."}, "notes": ["A learned potential took the relaxation's first steps, and DFT finished it. No distortion of lower symmetry was looked for, except any that an order of spins or orbitals brings, so the crystal may be unstable against one.", "The values with spin–orbit coupling rest on a further run, with no atom moved. All the others leave it out.", "The hull is built from a list of measured and predicted phases of these elements, in the same method. Most of those were relaxed by a learned potential and then loosely by DFT, which in a few left the potential's cell as it was.", "In our tests the cohesive energies of 22 transition metals missed by 0.4 eV per atom on average, and a compound carries its elements' errors in proportion.", "The states at the Fermi level are averaged over about 0.1 eV.", "A label such as Zn1 counts that element's sites, in the structure's order.", "The formation energy is relative to fcc Sr (ferromagnetic in r²SCAN, unlike the real metal; the moments lower that metal by about 8 meV per Sr atom), fcc Ag, hcp Zn and grey Sn.", "Our list of phases has no other structure of this formula, so none was compared.", "r²SCAN puts grey tin, the reference for Sn, about 0.1 eV per atom too far below white tin, the metal (against the real difference in Mehl et al., arXiv:2010.07168). So a metal's formation energy can be about 0.1 eV too high for each Sn atom, as our fit to measured intermetallics also finds, with a wide scatter. That changes its energy above the hull only where elemental Sn is a competing phase."], "values": {"formation_energy_eV_per_atom": -0.394, "energy_above_hull_meV_per_atom": 2, "cohesive_energy_eV_per_atom": 2.79, "band_gap_eV": 0.0, "states_at_fermi_level_per_eV_per_atom": 0.3, "unenhanced_sommerfeld_coefficient_mJ_per_K2_per_mol_of_atoms": 0.71, "density_g_per_cm3": 6.44, "volume_Å3_per_atom": 24.58, "magnetic_order": "none", "formation_energy_with_spin_orbit_eV_per_atom": -0.394, "band_gap_with_spin_orbit_eV": 0.0, "states_at_fermi_level_with_spin_orbit_per_eV_per_atom": 0.3, "dimensions_of_bonding": 3, "is_polar": false, "nearest_neighbours_Å": {"Zn–Sn": 2.61, "Ag–Sn": 2.78, "Sr–Sn": 3.5}, "neighbours": {"Sr": "8 Sn (4 at 3.50 and 4 at 3.75 Å), 6 Zn (4 at 3.54 and 2 at 3.63 Å) and 2 Ag at 3.63 Å [1 more Sn at 4.35 Å]", "Ag": "4 Sn at 2.78 Å, 4 Zn at 3.27 Å and 4 Sr at 3.63 Å", "Zn1": "4 Sn at 2.78 Å, 4 Ag at 3.27 Å and 4 Sr at 3.63 Å", "Zn2": "5 Sn (1 at 2.61 and 4 at 2.81 Å) and 4 Sr at 3.54 Å", "Sn1 and Sn2": "4 Zn at 2.81 Å, 4 Sn at 3.27 Å and 4 Sr at 3.75 Å [distorted cuboctahedron]", "Sn3": "3 Zn (1 at 2.61 and 2 at 2.78 Å), 2 Ag at 2.78 Å and 4 Sr at 3.50 Å"}, "lowest_mixture_of_other_formulas": [{"formula": "SrZn2Sn2", "space_group": "P2_1/m", "share_of_atoms": 0.75, "formation_energy_eV_per_atom": -0.401, "structure_is_from": "the Materials Project"}, {"formula": "SrAg2Sn2", "space_group": "I4/mmm", "share_of_atoms": 0.25, "formation_energy_eV_per_atom": -0.381, "structure_is_from": "the Materials Project"}], "energy_above_that_mixture_meV_per_atom": 2}, "structure": {"cell": {"a": 4.622, "c": 11.507}, "sites": [["Sr", "2g", 0, 0.5, 0.2436], ["Ag", "1a", 0, 0, 0], ["Zn", "1b", 0.5, 0.5, 0], ["Zn", "2g", 0, 0.5, 0.6388], ["Sn", "1c", 0.5, 0.5, 0.5], ["Sn", "1d", 0, 0, 0.5], ["Sn", "2g", 0, 0.5, 0.8658]], "relaxed_in": "r²SCAN", "before_relaxation": {"source": "a calculated one from the Alexandria database", "space_group": "P-4m2", "cell": {"a": 4.708, "c": 11.425}, "sites": [["Sr", "2g", 0, 0.5, 0.2422], ["Ag", "1a", 0, 0, 0], ["Zn", "1b", 0.5, 0.5, 0], ["Zn", "2g", 0, 0.5, 0.637], ["Sn", "1c", 0.5, 0.5, 0.5], ["Sn", "1d", 0, 0, 0.5], ["Sn", "2g", 0, 0.5, 0.8671]]}}, "notes_on_the_results": {"notes": ["No lower state came from starting with parallel spins."]}, "run_times": {"relaxation_and_ground_state": ["The learned potential PET-MAD, first guess at the structure, which DFT may not use (10 atoms): 13 s on 4 vCPUs (AMD EPYC).", "r²SCAN single point, 5 runs (10 atoms): from 14 s (128 k-points, light settings) to 35 s (384 k-points) on 4 vCPUs (AMD EPYC), summing to 1.9 min.", "r²SCAN relaxation, 2 runs (10 atoms): 18 s (384 k-points, 4 steps) and 20 s (192 k-points, 5 steps) on 16 vCPUs (AMD EPYC).", "r²SCAN single point with band energies (10 atoms, 196 k-points, bands at 101 k-points): 22 s on 16 vCPUs (AMD EPYC).", "r²SCAN single point with density of states (10 atoms, 147 k-points, 1,176-point k-mesh for the density of states): 18 s on 16 vCPUs (AMD EPYC).", "r²SCAN+SOC single point with density of states (10 atoms, 147 k-points, 1,176-point k-mesh for the density of states): 59 s on 16 vCPUs (AMD EPYC).", "Together these used 45 vCPU-minutes."]}}